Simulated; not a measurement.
{"formula": "K3NaIrO6", "space_group": "R-3c", "property": "orbital make-up of the electronic states", "method": {"name": "r²SCAN, with Löwdin's projections of the states", "program": "our DFT code", "known_error": "In our tests on 61 crystals, our DFT code and VASP agreed within 0.05 eV on a centre and 1 point on a share nine times in ten, but another choice of orbitals often changes a share by 10 to 60% of itself, and typically moves a centre by 0.1 eV, or by 0.3 for an early metal's d and 0.7 for a metal's p."}, "notes": ["Our DFT code projects the states on free atoms' orbitals, made orthogonal by Löwdin's method, and our own script averages over energy, so counts and shares are approximate.", "A shell's centre is the mean energy of the middle 80% of its filled states, over all its element's atoms, and its marks are the means around their 10% and 90% points. Its count includes its share of the bonds, so a formally empty shell has one too.", "What a shell has below the lowest energy that is counted, as in the 2s bands of N, O and F, is left out, so its count can be short.", "Energies are from the valence-band top, and states are counted down to −12 eV, or −17 for K 3p. A shell may have gaps between its marks, so its centre is a mean and needn't be a level. Weight in a distant band can pull a mark far out, and the centre too.", "The shares of the highest filled and the lowest empty state are means over any states that are degenerate with them. Those within 0.3 eV can differ, since a flatter band nearby can outweigh that state.", "The rest of the states lies in shells that aren't named, such as most elements' outer s, or in no orbital, as between the atoms. Most metals' empty p shells aren't projected on, so their neighbours' counts and shares take in part of that weight.", "These states are calculated without spin–orbit coupling, which would split Ir 5d, and could mix or swap the make-up of the band edges.", "The remaining notes are on the crystal's structure and ground state.", "The magnetic orders were compared without spin–orbit coupling, which is strong on Ir, and can change which is lowest.", "r²SCAN can choose the wrong magnetic order, or give one to a crystal that really has none."], "caution": "The crystal's structure or ground state is in some doubt; see the notes after the results.", "structure": {"cell": {"a": 10.155, "c": 11.671}, "sites": [["K", "18e", 0.354, 0, 0.25], ["Na", "6a", 0, 0, 0.25], ["Ir", "6b", 0, 0, 0], ["O", "36f", 0.0169, 0.1579, 0.4066]], "relaxed_in": "r²SCAN", "starting_structure": "a calculated one from the Open Quantum Materials Database"}, "values": {"filled_shells": {"K 3p": {"electrons_per_atom": 5.9, "centre_eV": -12.3, "lower_mark_eV": -12.4, "upper_mark_eV": -12.2}, "Ir 5d": {"electrons_per_atom": 5.6, "centre_eV": -6.37, "lower_mark_eV": -6.7, "upper_mark_eV": -4.5}, "O 2p": {"electrons_per_atom": 4.9, "centre_eV": -2.41, "lower_mark_eV": -6.0, "upper_mark_eV": -0.9}}, "shares_within_0.3_eV_of_the_valence_band_top_percent": {"O 2p": 61, "Ir 5d": 33, "the rest": 6}, "shares_within_0.3_eV_of_the_conduction_band_bottom_percent": {"O 2p": 61, "Ir 5d": 34, "the rest": 5}, "shares_of_the_highest_filled_state_percent": {"O 2p": 63, "Ir 5d": 32, "the rest": 5}, "shares_of_the_lowest_empty_state_percent": {"O 2p": 58, "Ir 5d": 34, "the rest": 7}}, "ground_state": {"method": "r²SCAN", "program": "our DFT code", "energy_above_hull_meV_per_atom": 23, "magnetic_order": "antiferromagnetic", "kind_of_order_is_decided_in_this_method": false}, "notes_on_the_results": {"notes": ["The highest energy at which K 3p holds most of the states is −12.09 eV, and the next band begins 5.25 eV above that.", "The remaining notes are on the crystal's structure and ground state.", "The magnetic order is undecided, since the lowest states are too close to rank with confidence.", "In its magnetic order, a distortion shifts atoms by up to 0.01 Å, which is averaged out in the structure that is given.", "Without a U, the gap in r²SCAN of a compound with moments on an open d shell can be several times too narrow."]}, "run_times": {"this_property": ["Our DFT code, r²SCAN single point with density of states (44 atoms, 80 k-points, 288-point k-mesh for the density of states, spin-polarised): 32 min on 16 vCPUs (Intel Xeon)."]}}